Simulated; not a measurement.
{"property": "XPS core-level shifts at a defect", "host": "monoclinic ZrO₂", "formula": "ZrO2", "space_group": "P2_1/c", "defect": "Hf on a site of Zr next to Ti on a site of Zr", "symbol": "Hf_Zr–Ti_Zr(0)", "charge": 0, "series": ["Core-level shifts of Hf in monoclinic ZrO₂", "Core-level shifts of Ti in monoclinic ZrO₂", "Core-level shifts of the host's atoms around a guest on a site of Zr next to Ti on a site of Zr in monoclinic ZrO₂"], "method": "Every value is calculated by DFT, and not measured, in the plane-wave PAW program VASP 6.6.1. The cell has 144 sites, on a lattice from r²SCAN in our DFT code, with one mean-value k-point, a cutoff of 410 eV and the PAW files Hf_sv_GW, O, Ti_sv and Zr_sv. The start is the lowest state of this charge in an earlier search of many sites, shapes and spins, in r²SCAN and HSE06. Its relaxation is in the meta-GGA r²SCAN, as a closed shell. That state's bonds, charges and core levels are used to choose at most three atoms, within 5.5 Å of the defect. On that structure, r²SCAN, the screened hybrid HSE06 and the GGA PBEsol give each one's binding energy as the difference of two total energies (ΔSCF), without and with a whole core hole. Its electron leaves the cell, the valence electrons relax, and the atoms and the other core electrons are held. The hole has no spin, and there is no spin–orbit coupling. Such an energy holds a constant of the PAW file, so only its shift is given, from a reference in the same supercell. Our own code aligns each cell with the perfect one by its far atoms' core levels, and takes out the potential of a charged defect's images, as Kumagai and Oba's point charges (Phys. Rev. B 89, 195205) in the crystal's calculated static permittivity. Bader charges are from critic2, with the smooth valence density summed in the whole density's basins, so they can differ from all-electron ones. The warm-ups start from neutral atoms' density, which in a charged cell draws a harmless warning from VASP's mixer (BRMIX).", "definitions": "A positive shift is to a higher binding energy. It's that between two peaks of one sample, with one Fermi level, in the limit of few defects. A defect that moves the Fermi level also moves all the peaks together, which isn't counted. A charged defect's own potential is counted, with no screening by free carriers or by a nearby defect of the other sign. The initial-state part is from the Kohn–Sham core level in the ground state, and the screening part is the rest, which is negative where the electrons screen the hole better than at the reference. The final state is the one that an SCF with a closed shell reached, and there are no satellites, widths or intensities. Few atoms lie beside a dilute defect, so a shift doesn't show that its peak could be seen. A small v is a vacancy.", "lab_check": "This method missed its lab check, whose mark was a mean miss of 25%. On 36 shifts of a host's atom with one or two known bonds changed, r²SCAN's mean miss was 0.63 eV, or 56% of the measured shifts' mean size (59% in HSE06 and 52% in PBEsol). Of the 34 that were measured at 0.3 eV or more, it gave 33 the right sign and 1 almost no shift, but it gave the smaller shift of Si–H in silicon the wrong sign. All are lines of O, C, Si, Ge or As, so no metal's line was checked, and none was measured at a lone defect in a bulk crystal. They are of the same bond at a surface, at an interface or in a film, where its strain, screening and charge differ. Our shift was too large in 13 of the 14 where our defect was charged (mostly O–H), and too small in 15 of the 22 where it was neutral. On 6 shifts between two forms of a guest, mostly in heavily doped or implanted samples, r²SCAN's mean miss was 2.55 eV (89%), with every sign right. Most of that miss is from two shifts in SiO₂ between forms of opposite charge, which it made about 2.5 times too large.", "known_error": "In our tests in r²SCAN, a cell about twice as large moved 35 shifts at 16 charged defects by a mean 0.02 eV (1.5% of their mean size) and at most 0.08, and 12 shifts at 6 neutral ones by a mean 0.04 eV (6%) and at most 0.15, at a deep defect in silicon. A cutoff of 600 eV with harder PAW files for the light elements moved 20 shifts by a mean 0.01 eV (0.7%). Like atoms' core levels in the perfect cells differ by up to 0.04 eV, and mostly by under 0.01, so a shift of under 0.1 eV means little. Searching 61 defects again, with three times the random moves, found a lower state at 7 of their 183 stable charges (4%).", "notes": ["In our tests on a few gas molecules, this PAW file for Hf, with its frozen core, made Hf 4f shifts from the HfO₂ molecule's line about 0.3 eV (19%) larger than all-electron ΔSCF's in PySCF."], "lines": [{"line": "Hf 4f", "atom": "Hf1", "which": "the defect's own Hf", "neighbours_in_r²SCAN": "7 O at 2.06 to 2.24 Å", "Bader_charge_in_r²SCAN_e": 2.65, "against": "the line of Hf_Zr(0) in the same crystal", "shift_eV": {"r²SCAN": -0.05, "HSE06": -0.05, "PBEsol": -0.05}, "agreement_between_methods": "The three methods agree that it's within 0.1 eV of zero. They span 0.00 eV.", "parts_in_r²SCAN_eV": {"initial_state": -0.04, "screening": -0.01}, "alignment_and_images_included_in_r²SCAN_eV": -0.06, "reference_sites_in_r²SCAN": [{"neighbours": "7 O at 2.04 to 2.25 Å", "Bader_charge_e": 2.65}]}, {"line": "Ti 2p", "atom": "Ti2", "which": "the defect's own Ti", "neighbours_in_r²SCAN": "7 O at 1.88 to 2.34 Å", "Bader_charge_in_r²SCAN_e": 2.31, "against": "the line of Ti_Zr(0) in the same crystal", "shift_eV": {"r²SCAN": 0.0, "HSE06": 0.0, "PBEsol": 0.0}, "agreement_between_methods": "The three methods agree that it's within 0.1 eV of zero. They span 0.00 eV.", "parts_in_r²SCAN_eV": {"initial_state": 0.0, "screening": 0.0}, "alignment_and_images_included_in_r²SCAN_eV": -0.01, "reference_sites_in_r²SCAN": [{"neighbours": "7 O at 1.88 to 2.33 Å", "Bader_charge_e": 2.31}]}, {"line": "O 1s", "atom": "O12", "which": "the O whose bonds the defect changes most, or one of several such, which is on or near a site of its own, 2.2 Å from the nearest part of the defect", "neighbours_in_r²SCAN": "2 Zr at 2.13 Å, 1 Hf at 2.20 Å and 1 Ti at 2.34 Å", "Bader_charge_in_r²SCAN_e": -1.32, "against": "the line of O on the same kind of site in the perfect crystal", "shift_eV": {"r²SCAN": -0.22, "HSE06": -0.23, "PBEsol": -0.21}, "shift_from_the_mean_line_of_all_its_sites_eV": {"r²SCAN": 0.01, "HSE06": 0.02, "PBEsol": 0.02}, "agreement_between_methods": "The three methods agree on the sign. They span 0.02 eV, or 9% of their mean size.", "parts_in_r²SCAN_eV": {"initial_state": -0.15, "screening": -0.07}, "alignment_and_images_included_in_r²SCAN_eV": -0.07, "reference_sites_in_r²SCAN": [{"is_this_atom's": true, "share": 0.5, "neighbours": "4 Zr at 2.15 to 2.27 Å", "Bader_charge_e": -1.36, "shift_from_the_mean_eV": 0.22}, {"share": 0.5, "neighbours": "3 Zr at 2.05 to 2.16 Å", "Bader_charge_e": -1.3, "shift_from_the_mean_eV": -0.22}]}], "structure_in_r²SCAN": {"shape": "One Hf lies on a 7-fold site of Zr, with 7 O at 2.06 to 2.24 Å. One Ti lies on a 7-fold site of Zr, with 7 O at 1.88 to 2.34 Å. Those two atoms are 3.46 Å apart.", "largest_force_eV_per_Å": 0.03, "triplet_above_the_closed_shell_at_this_structure_and_k_point_eV": 3.72, "nearest_and_most_shifted_atoms": {"columns": "atom, x, y and z (Å from the defect's middle), Bader charge (e), and initial-state shift (eV; Hf 4f, O 1s, Ti 2p and Zr 3d) from its own site in the perfect crystal, or for one of the defect's own atoms from its reference", "rows": ["Hf1 -1.149 -1.273 -0.224 +2.65 -0.04", "Ti2 1.149 1.273 0.224 +2.31 +0.00", "O3 2.214 -0.097 -0.495 -1.22 +0.37", "O4 2.697 2.392 0.481 -1.23 +0.21", "O5 1.809 0.660 2.038 -1.25 +0.17", "O6 -2.875 -0.184 -0.512 -1.30 -0.07", "O7 -2.365 -2.778 0.513 -1.30 -0.11", "O8 0.437 2.700 -1.135 -1.32 -0.04", "O9 -0.447 0.228 1.128 -1.32 -0.05", "O10 -1.935 -1.973 -2.103 -1.30 -0.04", "O11 0.396 -2.421 -1.193 -1.36 -0.04", "O12 -0.098 0.214 -1.451 -1.32 -0.15", "O13 -0.045 -2.328 1.414 -1.36 +0.01", "O14 -0.021 2.873 1.439 -1.33 -0.15", "Zr15 3.526 1.748 2.403 +2.66 +0.02", "Zr16 -3.652 -0.863 -2.413 +2.66 -0.03", "Zr17 3.971 -1.295 -0.212 +2.66 +0.11", "O18 5.070 2.866 1.409 -1.36 +0.09"]}, "references": {"Hf_Zr(0)": "One Hf lies on a 7-fold site of Zr, with 7 O at 2.04 to 2.25 Å.", "Ti_Zr(0)": "One Ti lies on a 7-fold site of Zr, with 7 O at 1.88 to 2.33 Å."}, "primitive_cell_Å": ["5.1534 0.0000 -0.0098", "0.0000 5.2249 0.0000", "-0.8617 0.0000 5.2606"], "supercell_matrix": [[-1, -2, -1], [1, -2, 1], [-2, 1, 1]], "nearest_image_Å": 12.5}, "run_times": ["r²SCAN relaxation in VASP, with core levels and a triplet's single point, 3 runs (144 atoms): 529 to 950 s each on 16 vCPUs (AMD EPYC, Intel Xeon).", "r²SCAN relaxation of the perfect cell in VASP, with core levels and Bader charges (144 atoms): 405 s on 16 vCPUs (AMD EPYC).", "r²SCAN single point in VASP, and its Bader charges in critic2, 4 runs (144 atoms): 200 to 312 s each on 16 vCPUs (AMD EPYC, Intel Xeon).", "r²SCAN single points without a core hole and with each, in VASP, from a semilocal warm-up, 4 runs (144 atoms): 525 to 1,216 s each on 16 vCPUs (AMD EPYC, Intel Xeon).", "HSE06 single point without a core hole, in VASP, from a semilocal warm-up, 4 runs (144 atoms): 667 to 1,439 s each on 16 vCPUs (AMD EPYC, Intel Xeon).", "HSE06 single point with a core hole, in VASP, from a semilocal warm-up, 7 runs (144 atoms): 1,145 to 11,294 s each on 16 vCPUs (AMD EPYC, Intel Xeon).", "PBEsol single points without a core hole and with each, in VASP, from a semilocal warm-up, 4 runs (144 atoms): 236 to 828 s each on 16 vCPUs (AMD EPYC, Intel Xeon).", "PBEsol single point without a core hole, in VASP, from a semilocal warm-up (144 atoms): 140 s on 16 vCPUs (AMD EPYC)."]}